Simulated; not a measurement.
{"fragment": "MoCp2Cl2", "formula": "MoC10H10Cl2", "covered_by": "O*, 16 in the cell, or 9.1 a nm²", "abbreviations": {"Cp": "cyclopentadienyl, C5H5"}, "face": "Mo(110)", "about": "Part of a network of reactions for the thermal atomic layer deposition of Mo on itself. The slab was cut from the crystal at rev-vdW-DF2's lattice (a = 3.149 Å), and is 6.7 Å thick, with its lowest 50% of atoms held. In rev-vdW-DF2's tests of this slab with Cl, CO and an adatom, a finer k-mesh than the energies' moved an energy of adsorption by up to 0.03 eV (1.5%), a wider cell (where the site was the same) by 0.02 eV (0.8%), and more held layers by 0.02 eV (0.9%), where the percentages are of those energies' mean size. ", "method": "Plane-wave PAW DFT in our DFT code. rev-vdW-DF2 made the structures and vibrations, from starts that learned potentials proposed, and r²SCAN+rVV10, optB88-vdW and RPBE are single points on those structures. optB88-vdW is close kin to rev-vdW-DF2, so their agreement shows little. RPBE has no dispersion, so it binds large fragments too weakly, to the slab and to each other. A star marks what is adsorbed. Energies are electronic, with no zero-point energy unless they say so. PET-MAD ran with D3 dispersion. The slab is Mo100, with its lowest 50 atoms held, in a cell of 1.75 nm² by 27.5 Å, with a dipole correction. Its k-mesh is 2×2 shifted for structures and 3×3 for energies, which are extrapolated from a Gaussian smearing of 0.2 eV. Each energy had a search for lower electronic states. rev-vdW-DF2's also tested for a magnet, and the other methods have spin only where it found one. In a bond or a structure the slab's atoms are marked (s) and the layer's (l), and z is from the slab's highest atom under the layer alone. Atoms count as bonded within 1.22 times the sum of their covalent radii plus 0.1 Å, and hollows of different stacking aren't told apart. Wavenumbers are with the slab held still, so by the reduced mass the stretch of a bond to one of its atoms is too low, by up to about half where that atom is much the lighter. The layer is held still too, so the stretch of a heavy atom's bond to one of its light atoms can be several times too low. The layer's copies are spectators, and whatever the equation names is added to them. Every structure has that same count, which stay whole on the slab but are arranged anew, and its energy is taken against the layer alone, as its own search arranged it, which needn't be the lowest way. What is added can squeeze the spectators into the rest of a small cell, which can cost more than on a wide face at this coverage. Only a metal atom that is added, bare or in a complex, may bond to spectators, and not if one of its ligands is their like. Any other bond to one counts as another species, and so as another step. Whether such a layer would form, or last at a process's temperature, isn't tested here.", "the_layer_alone_in_rev-vdW-DF2": {"copies_by_their_bonds": {"O to 3 Mo": 15, "O to 4 Mo": 1}}, "known_errors": ["Against 9 binding energies of H, O and small molecules on Ru, Rh and Ir, derived from measurements, the mean absolute error was 0.33 eV (29% of the mean size) in rev-vdW-DF2, 0.49 (43%) in r²SCAN+rVV10, 0.33 (29%) in optB88-vdW and 0.29 (25%) in RPBE. In rev-vdW-DF2, all of them were too strong. RPBE's error is mostly that of NH₃ and two alkanes, which it binds too weakly or not at all. In rev-vdW-DF2, 7 differences between them of over 0.2 eV (0.61 on average) were 25% off, and 100% had the right sign. So rev-vdW-DF2 missed our pass mark (0.2 eV and 25%, with differences under 50% off and 85% right in sign). Trends between faces are barely tested. No measured case had a halogen, a precursor or a large ligand, or was on Mo or a compound.", "In all 26 whole reactions that were checked against tabulated enthalpies (of metal halides, carbonyls and RuO₄), all four methods put the way from the gaseous precursor to the film too far uphill, by a mean 1.6 to 1.9 eV a molecule (47% to 57% of the mean size). Their spread doesn't show this error, and how it's shared among the steps is unknown.", "That check is of clean faces. Among spectators only two values were checked, water's binding among O on Ru and CO's barrier to burning among O on Rh (with 0.44 of a layer, against the measured 0.5), and the mean absolute error was 0.18 eV (20% of the mean size) in rev-vdW-DF2, 0.33 (37%) in r²SCAN+rVV10, 0.18 (21%) in optB88-vdW and 0.27 (30%) in RPBE. These are too few for a pass.", "A lower arrangement may exist. A fragment that is no step's reactant has seldom had such a start.", "Of 161 random states and tops on covered faces, a search twice as long from another seed found one lower by over 0.1 eV for 29 (18%), by 1.12 eV at most, and only a higher one for 25. It found one for 1 of the 2 that had none.", "In 14 random cases with no spin in the narrower cells, VASP's r²SCAN+rVV10 gave the saddles' heights over their two ends within 0.008 eV of this program's on average (1.0% of their mean size), and 0.04 eV at worst."], "search": "The learned potential PET-MAD relaxed 56 starts, and then 32 changes to the lowest. The starts brought the free molecule down onto the layer or into a hole in it, or took its poses from the clean face, so a lower form may lie behind a barrier. One more had DFT's state on the clean face, held while the spectators settled. Another learned potential relaxed the lowest again. DFT relaxed 6 of the proposed structures.", "reaction": "MoCp2Cl2(g) → MoCp2Cl2*", "its_energy_eV": {"covered": {"rev-vdW-DF2": -2.53, "r²SCAN+rVV10": -2.87, "optB88-vdW": -2.63, "RPBE": -0.5, "range": "2.37 eV, 111% of their mean size (0.34 eV without RPBE)", "signs": "agree"}, "clean": {"rev-vdW-DF2": -3.28, "r²SCAN+rVV10": -3.61, "optB88-vdW": -3.09, "RPBE": -0.93}}, "rise_from_the_clean_face_eV": {"rev-vdW-DF2": 0.75, "r²SCAN+rVV10": 0.74, "optB88-vdW": 0.46, "RPBE": 0.43, "range": "0.32 eV, 54% of their mean size (0.29 eV without RPBE)", "signs": "agree"}, "in_rev-vdW-DF2": {"bonded": "Cl to 2 Mo (×2)", "bonded_on_the_clean_face": "Mo to 1 Mo; C to 2 Mo (×2); C to 1 Mo (×3); H to 1 Mo; Cl to 2 Mo; Cl to 1 Mo", "bonds_to_the_slab_Å": {"Cl22–Mo(s)": [2.59, 2.68], "Cl23–Mo(s)": [2.57, 2.67]}, "own_bonds_Å": {"Mo1–C2": 2.24, "Mo1–C4": 2.29, "C2–C4": 1.44, "Mo1–C6": 2.38, "C4–C6": 1.42, "Mo1–C8": 2.38, "C6–C8": 1.42, "Mo1–C10": 2.29, "C2–C10": 1.44, "C8–C10": 1.42, "Mo1–C12": 2.39, "Mo1–C14": 2.35, "C12–C14": 1.42, "Mo1–C16": 2.27, "C14–C16": 1.43, "Mo1–C18": 2.25, "C16–C18": 1.44, "Mo1–C20": 2.31, "C12–C20": 1.42, "C18–C20": 1.44, "Mo1–Cl22": 2.61, "Mo1–Cl23": 2.6}, "bader_charge_e": -0.02, "bader_charges_e": {"Mo1": 1.37, "C2": -0.12, "C4": -0.14, "C6": -0.1, "C8": -0.08, "C10": -0.14, "C12": -0.1, "C14": -0.12, "C16": -0.14, "C18": -0.12, "C20": -0.14, "Cl22": -0.57, "Cl23": -0.56}, "work_function_eV": {"the_layer_alone": 5.62, "with_it": 3.69}, "wavenumbers_cm-1": "26 37 48 63 82 91 108 127 157 174 191 200 210 218 223 311 331 335 339 373 406 568 580 587 593 786 791 811 813 819 820 821 825 878 894 908 936 947 960 982 983 1000 1006 1036 1047 1059 1063 1107 1108 1243 1247 1335 1344 1356 1359 1407 1408 1413 1418 3116 3128 3138 3150 3151 3155 3156 3165 3171 3188", "to_the_nearest_spectators_Å": ["Cl23–O(l) 2.95", "Cl22–O(l) 2.99", "Cl22–O(l) 3.03"], "structure_Å": "Mo1 0.00 0.00 4.01; C2 0.20 -1.30 5.83; H3 0.15 -0.94 6.85; C4 1.41 -1.46 5.07; H5 2.41 -1.21 5.38; C6 1.04 -2.13 3.87; H7 1.71 -2.39 3.05; C8 -0.36 -2.35 3.87; H9 -0.93 -2.81 3.07; C10 -0.91 -1.82 5.07; H11 -1.95 -1.87 5.38; C12 0.45 2.35 3.86; H13 1.12 2.76 3.12; C14 -0.94 2.13 3.67; H15 -1.50 2.37 2.77; C16 -1.49 1.51 4.83; H17 -2.54 1.30 5.00; C18 -0.40 1.36 5.76; H19 -0.50 1.03 6.78; C20 0.81 1.84 5.14; H21 1.80 1.88 5.59; Cl22 -1.66 -0.29 2.03; Cl23 1.72 0.23 2.08; Mo(s) -0.92 -1.30 -0.24; Mo(s) -1.75 1.22 -0.19; Mo(s) 1.81 -1.30 -0.10; Mo(s) 0.96 1.30 -0.13; O(l) 1.43 2.96 1.01; O(l) -3.03 2.17 1.04; O(l) 0.36 -2.31 0.99"}, "notes": ["MoCp2Cl2* is bound differently on the clean face (Mo to 1 Mo; C to 2 Mo (×2); C to 1 Mo (×3); H to 1 Mo; Cl to 2 Mo; Cl to 1 Mo), so the two faces' values are of unlike states."], "doubts": ["Some of these results are doubtful; see the notes after them."], "notes_on_the_results": {"doubts": ["In rev-vdW-DF2 1 of 5 starts of MoCp2Cl2* on the clean face didn't stay as they were. The lowest of those became Mo(cyclo[CCHCHCHCH])CpCl* + Cl* + H*, 3.15 eV below the given state, which may be short-lived.", "On PET-MAD 28 of 64 starts of MoCp2Cl2* on the clean face broke up, so it may split as it lands. Its state is only the lowest that stayed whole."]}, "run_times": ["a search for a fragment's layers with the learned potential PET-MAD (137 atoms): 3,365 s on 16 vCPUs (AMD EPYC).", "anneals by molecular dynamics, and relaxations with a learned potential, and not DFT (116 atoms): 121 s on one shared H100.", "relaxations with a learned potential, and not DFT, 2 runs (116 to 139 atoms): 1 to 2 s each on one shared H100.", "rev-vdW-DF2 relaxation of a slab in our DFT code, 10 runs (116 to 139 atoms): 97 to 7,336 s each on 16 vCPUs (AMD EPYC, Intel Xeon).", "rev-vdW-DF2 single point on a slab in our DFT code, with a search for lower electronic states, 2 runs (116 atoms): 69 to 389 s each on 16 vCPUs (AMD EPYC).", "a search for a fragment's poses with the learned potential PET-MAD (123 atoms): 696 s on 16 vCPUs (AMD EPYC).", "a search for a fragment's poses among spectators with the learned potential PET-MAD (139 atoms): 577 s on 16 vCPUs (AMD EPYC).", "a search for spectators' places around a held fragment with the learned potential PET-MAD (139 atoms): 265 s on 16 vCPUs (Intel Xeon).", "a run of our DFT code that needed more memory, 2 runs (116 to 139 atoms): 295 to 767 s each on 16 vCPUs (AMD EPYC, Intel Xeon).", "rev-vdW-DF2 single point on a slab in our DFT code, with a search for lower electronic states, 2 runs (116 to 139 atoms): 346 to 387 s each on 32 vCPUs (AMD EPYC).", "r²SCAN+rVV10 single point on a slab in our DFT code, with a search for lower electronic states, 2 runs (116 to 139 atoms): 435 to 479 s each on 16 vCPUs (AMD EPYC).", "optB88-vdW single point on a slab in our DFT code, with a search for lower electronic states, 2 runs (116 to 139 atoms): 127 to 152 s each on 16 vCPUs (AMD EPYC).", "RPBE single point on a slab in our DFT code, with a search for lower electronic states, 2 runs (116 to 139 atoms): 114 to 136 s each on 16 vCPUs (AMD EPYC, Intel Xeon).", "rev-vdW-DF2 force constants of an adsorbate by finite differences in our DFT code, 4 runs (139 atoms): 1,241 to 3,034 s each on 16 vCPUs (AMD EPYC, Intel Xeon)."]}